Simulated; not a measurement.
{"formula": "Ca2Mn(AsO4)2·2H2O", "space_group": "P-1", "property": "effective masses", "method": {"name": "r²SCAN+U without spin–orbit coupling or phonons, as the bare bands' conductivity masses, averaged over each edge's carriers at 300 K", "program": "The DFT code and BoltzTraP2 26.3.1"}, "notes": ["A carrier's mass is the harmonic mean over directions.", "The distance to the next band is the least at one k-point, among the states within 0.1 eV of the edge.", "The moments are held in their order, which a real crystal may have lost at 300 K. Another order, even of nearly the same energy, can halve or double a heavy mass.", "Values are capped at 50 mₑ. A heavier mass is only rough, and the interpolation's noise can make it far too light.", "These masses can depend strongly on the U, and with the same U two codes differed by a quarter in one of our tests. Real carriers in such a crystal may hop as small polarons, which are left out.", "The remaining notes are on the crystal's structure and ground state.", "In our tests on oxides of divalent Mn or Ni, the gap in r²SCAN with a U was mostly too narrow, by up to 1.8 eV.", "r²SCAN+U can choose the wrong magnetic order, or give one to a crystal that really has none."], "caution": "Some of these results are doubtful; see the notes after them.", "values": {"electron_mass_mₑ": 0.48, "electron_masses_by_direction_mₑ": {"at 20° from [1−11]": 0.45, "at 17° from [110]": 0.47, "at 16° from [1−1−1]": 0.51}, "electron_density_of_states_mass_mₑ": 0.47, "effective_density_of_conduction_states_at_300_K_per_cm3": 8e+18, "distance_to_the_next_conduction_band_of_its_spin_eV": 1.24, "hole_mass_mₑ": "over 50", "hole_masses_by_direction_mₑ": {"at 11° from the normal to the bc plane": "over 50", "at 17° from c": "over 50", "at 18° from the normal to the ac plane": "over 50"}, "hole_density_of_states_mass_mₑ": 23, "effective_density_of_valence_states_at_300_K_per_cm3": 2.8e+21, "distance_to_the_next_valence_band_of_its_spin_eV": 0.43}, "structure": {"cell": {"a": 5.687, "b": 5.858, "c": 6.749, "alpha": 89.9, "beta": 75.83, "gamma": 71.43}, "sites": [["Ca", "2i", 0.3265, 0.4059, 0.7632], ["Mn", "1a", 0, 0, 0], ["H", "2i", 0.0769, 0.7359, 0.3368], ["H", "2i", 0.1918, 0.0633, 0.5703], ["As", "2i", 0.3488, 0.244, 0.2369], ["O", "2i", 0.0741, 0.1553, 0.7019], ["O", "2i", 0.1146, 0.3055, 0.1091], ["O", "2i", 0.2973, 0.4745, 0.4117], ["O", "2i", 0.3778, 0.9799, 0.34], ["O", "2i", 0.3783, 0.7516, 0.9358]], "relaxed_in": "r²SCAN+U (U = 1.7 eV on Mn)", "starting_structure": "a calculated one from the Open Quantum Materials Database"}, "ground_state": {"method": "r²SCAN+U", "program": "dft", "energy_above_hull_meV_per_atom": 0, "magnetic_order": "antiferromagnetic"}, "notes_on_the_results": {"notes": ["Holes: 110 mₑ at 11° from the normal to the bc plane, 120 at 17° from c and 220 at 18° from the normal to the ac plane, with a harmonic mean of 140. Their density-of-states mass, with all bands and valleys, is 23.4 mₑ. At the edge's own wavevector, the next band of its spin lies 0.47 eV lower. Among the states within 0.1 eV of the edge, that vertical distance falls to about 0.43 eV.", "The magnetic cell is twice as large as the crystal's primitive cell. That folds the bands, so the next band can be the same one, brought from another wavevector."], "on_the_method": {"known_error": "We have no test on magnets or on bands as narrow as its holes', whose masses depend strongly on the functional and the U, and whose real carriers often hop as small polarons."}}, "run_times": {"this_property": ["r²SCAN+U single point with band energies, 6 runs (38 atoms, 120 k-points, spin-polarised): from 64 s (bands at 1 k-point) to 3.3 min (bands at 164 k-points) on 16 vCPUs (Intel Xeon), summing to 13 min.", "BoltzTraP2, band interpolation and Boltzmann transport (38 atoms, 6 bands, 443 irreducible k-points): 6 s on 4 vCPUs (AMD EPYC).", "Together these used 3.3 vCPU-hours."]}}